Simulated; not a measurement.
{"formula": "CaEuNBr", "space_group": "R3m", "property": "magnetic ground state among collinear orders", "method": {"name": "r²SCAN", "program": "dft", "known_error": "On compounds whose moments are Eu's in our tests, it told rightly whether a magnet has a net moment or is an antiferromagnet in 40 of 65, gave a net moment to 25 of the 51 antiferromagnets, and gave moments to all 6 that have no magnetic order. Its competing phases and elements may have used any of our builds. Put on one zero, their energies agreed within 0.13 meV per atom in nine of ten, but about one magnetic run in fifty ended in another state."}, "notes": ["The moments are spins alone, and a site's is that within a sphere whose radius is about 0.4 of its atom's shortest bond.", "r²SCAN can make the volume of a compound of divalent Eu 5% too small.", "r²SCAN puts europium's filled 4f states too high, so the real gap may be much wider than r²SCAN's."], "caution": "Some of these results are doubtful; see the notes after them.", "values": {"magnetic_order": "ferromagnetic", "kind_of_order_is_decided_in_this_method": true, "net_moment_μB_per_formula_unit": 7.0, "magnetisation_T": 0.95, "site_moments_μB": {"Eu": 6.66, "N": -0.11}, "list_of_orders": [{"order": "parallel spins", "energy_meV_per_magnetic_atom": 0}, {"order": "spins opposed in none of the Eu–Eu pairs at 3.74 Å, none at 6.48 Å and all at 7.40 Å", "energy_meV_per_magnetic_atom": 1.9}, {"order": "spins opposed in 1/3 of the Eu–Eu pairs at 3.74 Å, 2/3 at 6.48 Å and 1/6 at 7.40 Å", "energy_meV_per_magnetic_atom": 19.1}, {"order": "spins opposed in 2/3 of the Eu–Eu pairs at 3.74 Å, 1/3 at 6.48 Å and 1/3 at 7.40 Å", "energy_meV_per_magnetic_atom": 36}]}, "structure": {"cell": {"a": 3.744, "c": 21.244}, "sites": [["Ca", "3a", 0, 0, 0], ["Eu", "3a", 0, 0, 0.4534], ["N", "3a", 0, 0, 0.7257], ["Br", "3a", 0, 0, 0.2322]], "relaxed_in": "r²SCAN", "starting_structure": "a calculated one from the Open Quantum Materials Database"}, "ground_state": {"method": "r²SCAN", "program": "dft", "energy_above_hull_meV_per_atom": 9}, "notes_on_the_results": {"notes": ["By their coarse meshes of k-points, the list's energies can be several meV off.", "Another structure of this formula, one from OQMD in space group P-3m1, lies 6 meV per atom below the crystal.", "This is the lowest state found from six collinear starts. The list's distances and energies, per Eu, are from rougher runs with fewer k-points, on the structure relaxed from parallel spins. With the full k-points, and relaxed only where that promised a gain, the best other state lies 1.9 meV per Eu higher. The list leaves out further states, from +37 up."]}}